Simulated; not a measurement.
{"material": "amorphous SiO₂/largely crystalline HfO₂ with an oxide layer of Zr, at 3.6×10¹⁴ cations/cm²", "family": "thinner and thicker dipole layers between amorphous silica and largely crystalline hafnia", "design": {"dopant": "Zr", "codopant": null, "share": 50, "cations": 4}, "added_cations_1e14_per_cm2": {"Zr": 3.63}, "method": "Learned potentials made this structure. NEP89 quenched the two films, and PET-MAD relaxed them, and then, with every mass set to 25 u, melted the middle of the stack at 5000 K, held it at 3200 K for 4.5 ps, cooled it to 1400 K in 9 ps and then to 100 K, and relaxed it. r²SCAN at 500 eV (PAW, Γ point, dipole correction) then relaxed it for up to 12 steps, towards 0.12 eV/Å. Atoms tagged 0 stayed where the potentials put them, and those tagged 2 moved as one body. The undoped stacks' and crystalline oxides' values were calculated beforehand in the DFT code, with the same PAW files. A threshold shift is the vacuum step of a blank, which is the same stack with a layer of HfO₂, less this stack's. The blank's layer has as many cations as this one. What HSE06 adds to the blank is taken from a blank with eight. No cell was tested for whether bonds still join the silica to the hafnia.", "check_against_measurements": "At this dose the method failed its check. With La, Al and Y, mean shifts from the blank were 0.165 V off, where predicting no shift gives 0.166, though the three came out in the measured order. From the stack with no layer, which wasn't the check's zero, they were 0.05 V off. The measured values were interpolated or scaled from other doses, and the other elements and quantities are unchecked at this one. No measured shift was compared for Zr.", "limits": "There is no silicon channel, gate metal or fixed charge, and the layer was put at the interface by hand. The potentials have no explicit long-range electrostatics. PET-MAD's energies favour large dipoles more than r²SCAN's do, so it probably exaggerates differences between layers. The slab's free faces can set its gap. The melt's height is fixed by an assumed volume for each oxide, which the added thickness mostly repeats.", "note": "This is one small glass. Its step scatters from glass to glass by 0.6 to 1.2 V, depending on the layer, so only the mean of many is a prediction. A state's shares are as the DFT code divides it among the atoms, and another division would give other shares.", "zero_of_the_shifts": "The blank only adds HfO₂ to HfO₂, which should shift nothing, yet its vacuum step lies 0.21 ± 0.05 V from that of the stack with no layer, for an unknown cause. So the zero of these shifts is unsure by about that much, and those from the blank were mostly more negative than the measured ones. This layer's mean shift is negative from the blank and positive from the stack with no layer, so the calculation doesn't show which way it moves a threshold.", "threshold_shift_of_all_cells_V": {"mean": -0.005, "standard_error": 0.066, "cells": 126, "mean_from_the_stack_with_no_layer": 0.207}, "r2SCAN": {"vacuum_step_hafnia_less_silica_eV": -1.654, "slab_gap_eV": 4.194, "highest_filled_state_shares": {"O": 0.96, "Si": 0.02, "Hf": 0.01, "Zr": 0.01}, "lowest_empty_state_shares": {"O": 0.4, "Si": 0.0, "Hf": 0.55, "Zr": 0.05}, "threshold_shift_V": -0.215, "largest_force_left_eV_per_angstrom": 0.15, "dopants": {"Zr": {"effective_coordination_number": 4.71, "oxygen_bond_angstrom": 2.04, "share_of_its_oxygens_on_Si": 0.47, "share_of_its_oxygens_on_Hf": 0.59}}, "Si_O_Si_bridges": 43, "oxygens_on_one_Si": 10, "O_O_bonds": 0}, "structure_from_the_learned_potentials": {"cell_angstrom": [10.5, 10.5, 28.0], "elements": "O O O O Si O O Si Si Si O O Si O O O O Si Si O O O O O Si Si O Si O O O O O Si Si Si O Si Si Si Si O O O O O O Si O O O O O O O O O O Si Si Si O O Si O O Si O O O Si O O O Hf O O Hf O O O Hf O O Hf O Hf Hf O O O O Hf Hf Hf O O O Hf Hf O O O O O O O Hf Hf Hf Hf O O Hf Hf O O O O Hf O O Hf Hf O Hf O Hf O O O Hf O O O O O O Hf O O O O O Zr O Zr O Zr O O O O Zr O O", "tags": "010010111110011101101110100110101000000001110010011010100001000001101110212112121222212221121112211222222211111112221111121121121212121222221211111111111111", "positions_angstrom": [[6.782, 2.084, 7.521], [9.862, 7.925, 10.685], [2.41, 1.189, 8.318], [6.141, 0.869, 5.281], [2.574, 7.225, 13.478], [6.708, 7.78, 6.55], [5.158, 7.634, 11.911], [10.341, 1.944, 11.035], [10.073, 4.938, 9.81], [6.527, 8.496, 11.945], [1.459, 2.737, 14.419], [4.824, 8.987, 5.402], [7.979, 6.825, 6.968], [5.176, 2.455, 12.012], [4.541, 5.965, 10.144], [0.636, 5.698, 10.801], [10.348, 5.186, 8.203], [2.36, 0.518, 9.779], [8.55, 7.338, 9.898], [9.706, 1.882, 7.924], [1.274, 1.313, 10.666], [3.66, 1.018, 14.28], [8.633, 5.699, 10.09], [5.014, 4.557, 7.718], [4.771, 2.071, 10.5], [10.426, 5.354, 6.588], [1.465, 5.712, 6.136], [0.206, 1.74, 14.189], [2.084, 9.45, 9.409], [2.702, 5.34, 8.413], [10.087, 3.406, 10.361], [10.083, 3.88, 6.031], [10.2, 1.872, 12.648], [9.359, 0.531, 8.758], [7.016, 2.098, 5.908], [4.957, 0.007, 6.009], [5.346, 5.989, 5.46], [6.513, 0.741, 8.378], [1.21, 9.049, 8.041], [5.143, 7.518, 6.069], [9.977, 2.309, 6.377], [7.294, 8.111, 10.564], [7.046, 3.195, 13.71], [3.359, 6.046, 12.686], [9.336, 6.486, 6.092], [7.905, 10.429, 8.396], [3.72, 0.827, 10.572], [2.366, 6.455, 7.286], [0.948, 1.643, 6.042], [5.976, 9.992, 12.207], [6.045, 1.37, 9.782], [7.331, 5.355, 7.157], [1.282, 7.627, 12.566], [8.602, 1.874, 5.568], [4.14, 3.411, 9.79], [1.222, 7.476, 7.832], [6.362, 3.542, 5.508], [3.753, 7.246, 6.932], [2.174, 0.802, 6.722], [4.695, 6.123, 11.754], [5.979, 4.816, 6.438], [10.334, 9.829, 8.317], [5.356, 10.391, 7.607], [4.13, 4.898, 9.034], [1.809, 9.721, 6.694], [3.35, 8.608, 13.769], [5.63, 3.599, 13.065], [3.577, 0.885, 5.902], [9.298, 0.924, 10.322], [5.736, 5.012, 12.276], [0.069, 6.899, 11.769], [8.545, 7.534, 8.287], [7.69, 5.638, 20.892], [5.749, 4.28, 18.4], [2.438, 6.758, 21.189], [0.677, 7.136, 17.04], [9.402, 5.269, 15.45], [9.44, 1.506, 21.19], [0.388, 9.843, 17.326], [7.688, 8.165, 20.7], [9.645, 8.291, 15.104], [4.188, 4.174, 22.289], [4.18, 2.917, 20.706], [5.938, 8.13, 22.652], [2.438, 1.509, 21.19], [6.007, 7.022, 18.969], [5.94, 6.756, 21.184], [4.187, 9.423, 22.287], [2.441, 5.324, 22.719], [6.74, 5.534, 15.154], [0.377, 0.264, 14.91], [0.685, 8.164, 20.703], [7.608, 8.345, 18.57], [2.418, 5.994, 17.013], [4.253, 2.931, 18.533], [5.941, 5.322, 22.712], [0.686, 2.915, 20.708], [7.26, 8.051, 13.307], [6.178, 0.47, 17.14], [5.939, 1.506, 21.189], [9.439, 2.879, 22.66], [2.436, 8.131, 22.658], [5.938, 0.07, 22.715], [2.439, 0.072, 22.716], [4.188, 0.392, 20.897], [7.688, 2.914, 20.705], [7.832, 4.635, 17.252], [7.64, 3.188, 18.634], [6.112, 5.91, 17.078], [0.539, 3.084, 18.663], [3.984, 8.272, 18.531], [4.329, 6.811, 16.878], [9.406, 4.293, 18.994], [0.688, 9.42, 22.288], [7.689, 9.419, 22.286], [9.439, 0.069, 22.717], [4.516, 3.705, 14.254], [3.363, 4.041, 17.003], [7.518, 2.125, 16.809], [9.601, 0.808, 16.774], [9.176, 7.09, 19.036], [7.689, 0.39, 20.898], [0.943, 8.629, 15.722], [2.225, 0.259, 17.7], [9.438, 8.128, 22.655], [9.627, 5.825, 17.529], [5.908, 10.177, 15.406], [7.69, 4.172, 22.285], [0.902, 4.7, 17.56], [9.438, 5.322, 22.714], [2.7, 6.703, 18.902], [0.689, 4.171, 22.292], [9.375, 1.759, 18.785], [5.938, 2.882, 22.657], [4.09, 1.447, 17.056], [0.689, 0.388, 20.897], [0.691, 5.636, 20.899], [2.437, 2.881, 22.662], [9.441, 6.755, 21.186], [4.18, 8.166, 20.703], [2.415, 2.055, 19.081], [4.188, 5.64, 20.898], [5.969, 1.762, 18.983], [5.702, 9.441, 18.316], [4.765, 10.007, 13.812], [2.057, 6.807, 14.988], [8.405, 6.919, 14.449], [2.768, 9.743, 19.202], [3.236, 2.652, 15.255], [9.495, 6.389, 12.86], [7.713, 7.216, 16.898], [0.867, 1.843, 17.112], [8.065, 10.09, 17.503], [8.016, 3.791, 15.325], [9.455, 2.239, 15.16], [2.881, 9.146, 16.716]]}, "structure_after_r2SCAN": {"cell_angstrom": [10.5, 10.5, 28.0], "elements": "O O O O Si O O Si Si Si O O Si O O O O Si Si O O O O O Si Si O Si O O O O O Si Si Si O Si Si Si Si O O O O O O Si O O O O O O O O O O Si Si Si O O Si O O Si O O O Si O O O Hf O O Hf O O O Hf O O Hf O Hf Hf O O O O Hf Hf Hf O O O Hf Hf O O O O O O O Hf Hf Hf Hf O O Hf Hf O O O O Hf O O Hf Hf O Hf O Hf O O O Hf O O O O O O Hf O O O O O Zr O Zr O Zr O O O O Zr O O", "tags": "010010111110011101101110100110101000000001110010011010100001000001101110212112121222212221121112211222222211111112221111121121121212121222221211111111111111", "positions_angstrom": [[6.782, 2.084, 7.521], [9.966, 7.928, 10.585], [2.41, 1.189, 8.318], [6.141, 0.869, 5.281], [2.721, 7.153, 13.277], [6.708, 7.78, 6.55], [5.446, 7.538, 12.066], [10.332, 1.99, 10.937], [10.026, 4.941, 9.769], [6.662, 8.611, 11.994], [1.844, 2.977, 13.956], [4.824, 8.987, 5.402], [7.979, 6.825, 6.968], [5.319, 2.414, 12.019], [4.684, 6.037, 10.028], [0.664, 5.632, 10.712], [10.348, 5.186, 8.203], [2.373, 0.524, 9.775], [8.581, 7.392, 9.892], [9.706, 1.882, 7.924], [1.26, 1.336, 10.609], [3.719, 1.048, 14.456], [8.624, 5.75, 10.099], [5.014, 4.557, 7.718], [4.798, 2.081, 10.528], [10.426, 5.354, 6.588], [1.465, 5.712, 6.136], [0.559, 2.001, 13.928], [2.1, 9.452, 9.406], [2.702, 5.34, 8.413], [10.0, 3.403, 10.236], [10.083, 3.88, 6.031], [10.247, 2.098, 12.54], [9.359, 0.531, 8.758], [7.016, 2.098, 5.908], [4.957, 0.007, 6.009], [5.346, 5.989, 5.46], [6.513, 0.741, 8.378], [1.21, 9.049, 8.041], [5.143, 7.518, 6.069], [9.977, 2.309, 6.377], [7.383, 8.255, 10.574], [7.39, 3.286, 13.544], [3.535, 6.026, 12.469], [9.336, 6.486, 6.092], [7.905, 10.429, 8.396], [3.709, 0.871, 10.6], [2.366, 6.455, 7.286], [0.948, 1.643, 6.042], [5.85, 9.99, 12.288], [6.039, 1.363, 9.777], [7.331, 5.355, 7.157], [1.397, 7.497, 12.428], [8.602, 1.874, 5.568], [4.163, 3.452, 9.86], [1.222, 7.476, 7.832], [6.362, 3.542, 5.508], [3.753, 7.246, 6.932], [2.174, 0.802, 6.722], [4.924, 6.101, 11.634], [5.979, 4.816, 6.438], [10.334, 9.829, 8.317], [5.356, 10.391, 7.607], [4.13, 4.898, 9.034], [1.809, 9.721, 6.694], [3.182, 8.686, 13.681], [5.918, 3.592, 12.962], [3.577, 0.885, 5.902], [9.29, 0.913, 10.324], [5.936, 4.942, 12.07], [0.144, 6.863, 11.64], [8.545, 7.534, 8.287], [8.29, 5.872, 20.596], [6.328, 4.499, 18.184], [3.038, 6.991, 20.892], [1.286, 7.38, 16.837], [9.876, 5.531, 15.221], [10.04, 1.739, 20.893], [1.089, 10.078, 16.949], [8.288, 8.398, 20.403], [10.246, 8.441, 14.825], [4.788, 4.407, 21.992], [4.78, 3.15, 20.409], [6.538, 8.363, 22.355], [3.038, 1.742, 20.894], [6.586, 7.256, 18.69], [6.54, 6.989, 20.887], [4.787, 9.656, 21.99], [3.041, 5.557, 22.422], [7.177, 5.711, 14.931], [0.729, 0.513, 14.588], [1.285, 8.397, 20.406], [8.189, 8.587, 18.269], [2.99, 6.184, 16.802], [4.848, 3.133, 18.287], [6.541, 5.555, 22.416], [1.286, 3.148, 20.411], [7.604, 8.379, 13.268], [6.738, 0.719, 16.881], [6.539, 1.74, 20.892], [10.039, 3.112, 22.364], [3.036, 8.364, 22.362], [6.538, 0.304, 22.419], [3.039, 0.306, 22.42], [4.788, 0.625, 20.6], [8.288, 3.147, 20.408], [8.382, 4.905, 17.013], [8.216, 3.423, 18.337], [6.645, 6.111, 16.865], [1.166, 3.254, 18.337], [4.621, 8.48, 18.247], [4.884, 7.023, 16.603], [10.019, 4.461, 18.678], [1.288, 9.653, 21.991], [8.289, 9.652, 21.989], [10.039, 0.302, 22.42], [4.884, 3.75, 14.209], [3.893, 4.245, 16.84], [7.94, 2.422, 16.52], [10.24, 0.972, 16.471], [9.727, 7.3, 18.715], [8.289, 0.623, 20.602], [1.546, 8.757, 15.398], [2.934, 0.454, 17.328], [10.038, 8.361, 22.358], [10.23, 6.012, 17.235], [6.263, 10.323, 15.249], [8.29, 4.406, 21.988], [1.469, 4.888, 17.245], [10.038, 5.555, 22.418], [3.306, 6.94, 18.666], [1.289, 4.404, 21.995], [10.038, 1.951, 18.402], [6.537, 3.115, 22.36], [4.725, 1.662, 16.852], [1.289, 0.621, 20.601], [1.291, 5.87, 20.602], [3.037, 3.114, 22.365], [10.04, 6.988, 20.889], [4.78, 8.4, 20.406], [3.004, 2.228, 18.801], [4.788, 5.874, 20.601], [6.584, 1.978, 18.734], [6.328, 9.692, 18.099], [4.784, 10.009, 13.986], [2.473, 6.654, 14.809], [8.762, 7.205, 14.361], [3.398, 9.945, 18.85], [3.422, 2.873, 15.138], [9.541, 6.409, 12.712], [8.18, 7.496, 16.577], [1.643, 2.097, 16.694], [8.67, 10.321, 17.162], [8.46, 4.021, 15.056], [9.992, 2.562, 15.069], [3.613, 9.349, 16.327]]}, "run_times": ["melt and quench of 2 cells with the learned potential PET-MAD, 64 runs (156 atoms): 1,876 to 5,556 s each on 4 vCPUs (AMD EPYC, Intel Xeon).", "r²SCAN relaxation, 128 runs (156 atoms): 100 to 693 s each on 16 vCPUs (AMD EPYC, Intel Xeon).", "HSE06 single point, 4 runs (156 atoms): 367 to 879 s each on 16 vCPUs (AMD EPYC, Intel Xeon)."]}